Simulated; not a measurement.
{"formula": "SrNi2P", "space_group": "R-3m", "property": "optical response and colour of a metal", "method": {"name": "r²SCAN", "program": "dft", "known_error": "In our tests on 21 metals, its reflectance near 633 nm missed the measured one by 4 percentage points in the median, but by 19 to 28 in copper, TiN and AuAl₂, and in an earlier test by 38 in VN."}, "notes": ["The spectrum is that of independent particles, without local fields or spin–orbit coupling. The free electrons' damping isn't calculated, but taken as 0.1 eV. The transitions between bands are smeared by 0.1 eV, and their lifetimes, which would smooth peaks and dips, are left out.", "A reflectance is a flat surface's at normal incidence, and the colour is that of its mirror reflection in daylight. They and ε are means over polarisations. The film is free-standing and has that mean ε, and the sunlight is AM1.5G. The sphere is far smaller than the wavelength, and a value for a range is a mean over photon energy. The dip is the lowest clear local minimum from 390 to 750 nm, and its place is only rough.", "The lowest plasmon is taken as the first energy at which ε₁ rises through zero with an ε₂ under 2, or under 5 if that zero is sharp. The strongest peak of energy loss can lie far higher. Over 8 eV ε₁ often grazes zero, so the plasmon can be many eV wide, and another zero could have counted. Its energy hasn't been tested against measurement."], "values": {"unscreened_plasma_energy_of_free_electrons_eV": 4.98, "least_unscreened_plasma_energy_over_polarisations_eV": 1.12, "polarisation_of_plasmon_and_onset": "across c", "lowest_plasmon_eV": 13.64, "interband_onset_eV": null, "reflectance_percent": {"450 nm": 43, "550 nm": 43, "633 nm": 51, "650 nm": 52}, "permittivity_at_633_nm": {"ε1": 0.37, "ε2": 10}, "dip_in_reflectance": {"wavelength_nm": 520, "reflectance_percent": 40}, "interband_ε2": {"0.5 eV": 13, "0.75 eV": 9.1, "1 eV": 8.4, "1.25 eV": 8.1, "1.5 eV": 10, "2 eV": 9.8, "3 eV": 7.6, "5 eV": 3.9}, "colour_CIELAB": {"L*": 72, "a*": 6, "b*": 1, "C*": 6}, "sunlight_absorbed_by_an_opaque_piece_percent": 45, "daylight_through_a_10_nm_film_percent": 40, "width_of_hyperbolic_range_eV": 0.97, "absorption_of_a_small_sphere_in_water_um2_per_um3": {"400 to 700 nm": 26, "700 to 1350 nm": 6.4}, "mean_interband_ε2_from_800_to_2500_nm": 9.3}, "structure": {"cell": {"a": 3.92, "c": 15.623}, "sites": [["Sr", "3a", 0, 0, 0], ["Ni", "6c", 0, 0, 0.1912], ["P", "3b", 0, 0, 0.5]], "relaxed_in": "r²SCAN", "starting_structure": "a calculated one from the Alexandria database"}, "ground_state": {"method": "r²SCAN", "program": "dft", "energy_above_hull_meV_per_atom": 134, "magnetic_order": "none"}, "notes_on_the_results": {"notes": ["The free electrons' plasma energy is 4.98 eV (6.1 across c and 1.1 along c). The plasmon is given for light polarised across c, where the crystal conducts best. That polarisation's ε₁ first rises through zero at 2.36 eV, but with an ε₂ of 7.5 that is too damped to count as a plasmon. The lowest zero that is sharp, or has little loss, is the plasmon at 13.64 eV.", "Up to 8 eV, the mean ε₂ of the transitions between bands has a local peak of 12 at 1.6 eV. For light polarised across c, the ε₂ of the transitions between bands is already over 1 at 0.3 eV, the lowest energy that is looked at, so no onset is given. A clear window, in which it stays under 1 just above the plasmon, is looked for only where the plasmon lies under 5 eV.", "At 633 nm, by axis, ε is −4.6 + 7.5i across c and 10 + 15i along c. Depending on the polarisation, it reflects 54% across c and 44% along c, a contrast of 10 points.", "Between 0.5 and 5 eV, a small sphere of it in water absorbs with its most prominent peak at 4.84 eV, where its cross-section for each volume is 67 μm² per μm³ and ε is −0.77 + 4.4i for the polarisation that absorbs most. The sphere's plasmon needs ε₁ near −3.5 and a small ε₂.", "From 0.45 eV to 1.42 eV the crystal is hyperbolic: ε₁ is negative for one polarisation and positive for another, and in both larger in size than ε₂. The loss matters least at 0.83 eV, where ε is −45 + 17i across c and 12 + 4.6i along c. Its lower end is set by the positive ε₁, and just beyond it ε is 7.8 + 8.1i along c. Its upper end is set by the negative ε₁, and just beyond it ε is −11 + 11i across c."]}, "run_times": {"this_property": ["r²SCAN single point with independent-particle optics (4 atoms, 1,323 k-points, 64 bands, k·p interpolation between the k-points): 48 s on 4 vCPUs (AMD EPYC)."]}}